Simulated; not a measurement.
{"material": "amorphous Ta₀.₈La₀.₂O₂.₃ on Ge", "family": "amorphous insulators on silicon, germanium and other cubic channels", "design": {"channel": "Ge", "host": "Ta", "guest": "La", "share": 0.2, "nitrogen": 0}, "what": "one cell of amorphous Ta₀.₈La₀.₂O₂.₃", "formula": "La6Ta24O69", "method": "Quenched from the melt with the learned potential PET-MAD, which also gave the vibrations, and relaxed with its cell in r²SCAN (our DFT code). The gap with vibrations is from one snapshot, so its difference from the gap at rest is noisy. A gap is at Γ. It passes over one filled level for every 20 anions, and up to as many empty ones that are spread over fewer than ten atoms. The optical permittivity is from r²SCAN in VASP.", "check_against_measurements": {"summary": "This method failed its check, against internal photoemission from one group on 12 channels and photoemission from seven groups on silicon. Between channels, a change in the insulator's conduction edge over the channel's valence edge was 0.68 eV off (root mean square), where 0.5 was allowed and predicting no change gives 0.70. A change of insulator was 0.69 eV off for electrons, against 0.64, and 0.87 for holes, against 0.92. Without silica, both were about twice as far off as predicting no change. Against internal photoemission, the conduction edges of insulators other than silica lay 0.5 eV too low on silicon, on average, and 0.5 eV too high on germanium. Barriers for holes were 0.7 eV too high on average, and Al₂O₃'s and HfO₂'s on silicon 0.9 to 2.3 eV too high. Nine of the alloy channels weren't compared, SiGe among them. The channel's gap, which the barrier for electrons subtracts, is unchecked, as are the density, the permittivity and the bonds.", "properties": {}}, "caveats": ["By our own rule, a cell is partly crystallised if its cations' strongest Bragg peak is over half a perfect crystal's. Glassy ones have 0.15 to 0.4 of it, and some lie between.", "The hybrid's gaps of these glasses can miss those of real films by about 2 eV either way. Silica's is 9.9 eV against a measured 8.9 (Afanas'ev and Stesmans, 2000)."], "quench_ps": 13.8, "partly_crystallised": false, "density_g_cm3": 7.188, "optical_permittivity_zz": 4.176, "gap_ev": {"r2scan": 4.022, "hse06": 5.095, "dielectric_dependent_pbe0": 5.765, "dielectric_dependent_pbe0_with_vibrations": 5.495}, "cations": {"La": {"anions_around": 7.5, "median_bond_angstrom": 2.511}, "Ta": {"anions_around": 5.75, "median_bond_angstrom": 1.984}}, "largest_force_left_ev_angstrom": 0.044, "structure_from_learned_potential": {"lattice_angstrom": [[11.321, 0.0, 0.0], [0.0, 11.321, 0.0], [0.0, 0.0, 11.321]], "sites_fractional": [["O", 0.7027, 0.5795, 0.5587], ["Ta", 0.1209, 0.2349, 0.8675], ["Ta", 0.5884, 0.3201, 0.7802], ["Ta", 0.4508, 0.7452, 0.632], ["O", 0.6035, 0.9459, 0.8635], ["O", 0.2235, 0.3749, 0.8379], ["O", 0.5022, 0.2827, 0.3736], ["Ta", 0.9038, 0.987, 0.6495], ["La", 0.8587, 0.1489, 0.9563], ["O", 0.5908, 0.6392, 0.0318], ["O", 0.9763, 0.1106, 0.5574], ["O", 0.0209, 0.8666, 0.0455], ["Ta", 0.2566, 0.232, 0.5895], ["Ta", 0.4106, 0.7911, 0.3639], ["O", 0.4577, 0.4263, 0.8156], ["O", 0.5308, 0.1318, 0.7671], ["O", 0.5615, 0.8135, 0.2501], ["O", 0.8946, 0.1562, 0.1649], ["Ta", 0.8276, 0.4943, 0.6342], ["O", 0.0979, 0.0727, 0.9317], ["Ta", 0.6104, 0.7788, 0.9173], ["La", 0.2526, 0.5468, 0.2342], ["O", 0.3298, 0.3723, 0.6223], ["O", 0.3587, 0.1442, 0.2446], ["O", 0.1478, 0.2897, 0.486], ["O", 0.7752, 0.1253, 0.6524], ["O", 0.1265, 0.1551, 0.1973], ["O", 0.6926, 0.5009, 0.2227], ["O", 0.1127, 0.3947, 0.2667], ["Ta", 0.8946, 0.6452, 0.8861], ["O", 0.6919, 0.8399, 0.0549], ["O", 0.1611, 0.5476, 0.6744], ["Ta", 0.6671, 0.9409, 0.19], ["O", 0.9517, 0.2737, 0.3691], ["O", 0.5815, 0.0588, 0.2695], ["O", 0.4714, 0.6083, 0.2896], ["O", 0.274, 0.7514, 0.2729], ["Ta", 0.3583, 0.3729, 0.9559], ["O", 0.9566, 0.3922, 0.5753], ["O", 0.4176, 0.0544, 0.0208], ["O", 0.5477, 0.7177, 0.7679], ["O", 0.7075, 0.429, 0.75], ["Ta", 0.6092, 0.0209, 0.6597], ["O", 0.5523, 0.302, 0.6262], ["O", 0.2634, 0.232, 0.0015], ["O", 0.8724, 0.6139, 0.0431], ["La", 0.9626, 0.0382, 0.3371], ["O", 0.1532, 0.5513, 0.435], ["O", 0.8994, 0.4148, 0.1592], ["La", 0.7683, 0.7561, 0.4801], ["O", 0.9047, 0.5122, 0.7949], ["O", 0.9296, 0.884, 0.5193], ["Ta", 0.5549, 0.0975, 0.9433], ["O", 0.576, 0.0714, 0.5114], ["O", 0.4829, 0.9109, 0.655], ["O", 0.3633, 0.4389, 0.101], ["O", 0.0335, 0.6539, 0.2057], ["O", 0.4899, 0.2658, 0.9518], ["O", 0.8959, 0.9788, 0.8318], ["Ta", 0.2688, 0.0997, 0.1203], ["O", 0.2176, 0.6944, 0.0606], ["O", 0.0353, 0.2885, 0.0159], ["O", 0.6718, 0.0652, 0.06], ["O", 0.4033, 0.9478, 0.369], ["O", 0.9779, 0.2387, 0.7993], ["Ta", 0.6106, 0.6378, 0.1956], ["Ta", 0.0502, 0.4236, 0.4289], ["Ta", 0.3006, 0.7312, 0.9208], ["O", 0.0678, 0.8686, 0.31], ["O", 0.4409, 0.7944, 0.9664], ["La", 0.1072, 0.7249, 0.5883], ["O", 0.3071, 0.7104, 0.7394], ["O", 0.76, 0.7275, 0.8461], ["Ta", 0.4723, 0.1248, 0.3778], ["O", 0.3155, 0.559, 0.8983], ["Ta", 0.0012, 0.2822, 0.1813], ["O", 0.2286, 0.9407, 0.133], ["Ta", 0.3091, 0.5159, 0.7253], ["O", 0.0582, 0.9162, 0.7033], ["O", 0.7811, 0.1311, 0.4092], ["Ta", 0.1214, 0.8075, 0.1715], ["O", 0.5416, 0.7487, 0.4857], ["O", 0.9169, 0.5231, 0.3729], ["O", 0.7494, 0.3641, 0.5265], ["O", 0.2182, 0.8713, 0.883], ["O", 0.0258, 0.7364, 0.8475], ["O", 0.3471, 0.13, 0.5039], ["Ta", 0.0552, 0.915, 0.8808], ["O", 0.4303, 0.5696, 0.6131], ["O", 0.2028, 0.1636, 0.7298], ["O", 0.7397, 0.9072, 0.6411], ["Ta", 0.8446, 0.2263, 0.5147], ["Ta", 0.8798, 0.571, 0.2162], ["La", 0.5558, 0.4449, 0.4813], ["O", 0.319, 0.7663, 0.511], ["O", 0.9134, 0.6403, 0.5978], ["O", 0.766, 0.6956, 0.2641], ["O", 0.6893, 0.2182, 0.8859], ["O", 0.7984, 0.9267, 0.2786]]}, "structure_after_r2scan": {"lattice_angstrom": [[11.318, -0.026, 0.205], [-0.026, 11.446, 0.265], [0.205, 0.265, 11.209]], "sites_fractional": [["O", 0.7042, 0.5798, 0.5496], ["Ta", 0.1244, 0.2354, 0.8668], ["Ta", 0.5856, 0.3146, 0.7779], ["Ta", 0.4492, 0.747, 0.6322], ["O", 0.6002, 0.9378, 0.868], ["O", 0.2284, 0.3754, 0.8381], ["O", 0.5157, 0.282, 0.3696], ["Ta", 0.8987, 0.9872, 0.654], ["La", 0.8618, 0.1543, 0.9576], ["O", 0.5858, 0.626, 0.0256], ["O", 0.9708, 0.1114, 0.5562], ["O", 0.0209, 0.859, 0.044], ["Ta", 0.2663, 0.2386, 0.5878], ["Ta", 0.4057, 0.7959, 0.3626], ["O", 0.4599, 0.4249, 0.8125], ["O", 0.5296, 0.1259, 0.7693], ["O", 0.5612, 0.8186, 0.2613], ["O", 0.8963, 0.1602, 0.1671], ["Ta", 0.8283, 0.4947, 0.6274], ["O", 0.0912, 0.0725, 0.9307], ["Ta", 0.6046, 0.7682, 0.9165], ["La", 0.2607, 0.5486, 0.2301], ["O", 0.3307, 0.3822, 0.6154], ["O", 0.36, 0.1528, 0.2478], ["O", 0.1498, 0.2881, 0.4902], ["O", 0.7691, 0.1232, 0.6538], ["O", 0.1259, 0.1562, 0.2044], ["O", 0.6915, 0.517, 0.2274], ["O", 0.1154, 0.3964, 0.2588], ["Ta", 0.8932, 0.6449, 0.8814], ["O", 0.6744, 0.8136, 0.0732], ["O", 0.16, 0.5513, 0.6739], ["Ta", 0.6707, 0.9395, 0.1933], ["O", 0.9562, 0.2731, 0.3709], ["O", 0.585, 0.0581, 0.2636], ["O", 0.4727, 0.6183, 0.2851], ["O", 0.2705, 0.7546, 0.2725], ["Ta", 0.3614, 0.3676, 0.9565], ["O", 0.9564, 0.3929, 0.576], ["O", 0.4251, 0.0512, 0.0355], ["O", 0.5438, 0.7133, 0.7717], ["O", 0.7085, 0.4206, 0.7449], ["Ta", 0.605, 0.0168, 0.6605], ["O", 0.5476, 0.3006, 0.6243], ["O", 0.2636, 0.2235, 0.9993], ["O", 0.8761, 0.6116, 0.0423], ["La", 0.965, 0.0403, 0.3406], ["O", 0.1638, 0.5404, 0.4271], ["O", 0.8951, 0.4145, 0.1668], ["La", 0.7716, 0.7626, 0.476], ["O", 0.8956, 0.5154, 0.7915], ["O", 0.93, 0.8867, 0.5251], ["Ta", 0.5593, 0.0885, 0.9433], ["O", 0.5739, 0.0669, 0.5092], ["O", 0.4769, 0.9091, 0.6632], ["O", 0.3641, 0.4255, 0.103], ["O", 0.0321, 0.6541, 0.2082], ["O", 0.4899, 0.2583, 0.9489], ["O", 0.8948, 0.9811, 0.8356], ["Ta", 0.2696, 0.1014, 0.129], ["O", 0.2137, 0.6915, 0.062], ["O", 0.0393, 0.2939, 0.0139], ["O", 0.6854, 0.047, 0.0509], ["O", 0.3977, 0.9507, 0.3636], ["O", 0.9844, 0.2448, 0.7971], ["Ta", 0.615, 0.6554, 0.1874], ["Ta", 0.0549, 0.4202, 0.4254], ["Ta", 0.2993, 0.7282, 0.9193], ["O", 0.0539, 0.8627, 0.3108], ["O", 0.4352, 0.7883, 0.9733], ["La", 0.1029, 0.7349, 0.5991], ["O", 0.3026, 0.7091, 0.7392], ["O", 0.7603, 0.7319, 0.8479], ["Ta", 0.476, 0.1282, 0.3736], ["O", 0.316, 0.5563, 0.8993], ["Ta", 0.0003, 0.2881, 0.1811], ["O", 0.2212, 0.9453, 0.1351], ["Ta", 0.3063, 0.5173, 0.7247], ["O", 0.0586, 0.9244, 0.7015], ["O", 0.7782, 0.1366, 0.4075], ["Ta", 0.1193, 0.8053, 0.1756], ["O", 0.5405, 0.7566, 0.4855], ["O", 0.9197, 0.5184, 0.3753], ["O", 0.7508, 0.3673, 0.5196], ["O", 0.2179, 0.8693, 0.8788], ["O", 0.0237, 0.7388, 0.8365], ["O", 0.3513, 0.1335, 0.502], ["Ta", 0.0568, 0.9175, 0.8804], ["O", 0.4341, 0.5745, 0.6145], ["O", 0.2136, 0.1683, 0.7326], ["O", 0.7361, 0.9075, 0.6444], ["Ta", 0.8399, 0.2271, 0.5119], ["Ta", 0.8782, 0.5726, 0.2196], ["La", 0.5611, 0.4496, 0.473], ["O", 0.3169, 0.7685, 0.5147], ["O", 0.9136, 0.6431, 0.5925], ["O", 0.774, 0.7009, 0.2658], ["O", 0.6878, 0.2104, 0.8847], ["O", 0.798, 0.9286, 0.286]]}, "run_times": ["r²SCAN and HSE06 on the channel's crystal in our DFT code (8 atoms): 44 s on 16 vCPUs (Intel Xeon).", "melt, quench and vibrations of the glass with PET-MAD, 6 runs (99 atoms): 1,501 to 2,446 s each on 4 vCPUs (AMD EPYC).", "r²SCAN relaxation of the glass in our DFT code, 6 runs (99 atoms): 170 to 598 s each on 16 vCPUs (AMD EPYC, Intel Xeon).", "levels of the glass in our DFT code, once with HSE06 and twice with dielectric-dependent PBE0, 6 runs (99 atoms): 294 to 474 s each on 16 vCPUs (AMD EPYC, Intel Xeon).", "melt and quench of the insulator on the channel with PET-MAD, 10 runs (223 atoms): 635 to 1,416 s each on 16 vCPUs (AMD EPYC, Intel Xeon).", "r²SCAN relaxation of the stack in our DFT code, 10 runs (223 atoms): 253 to 836 s each on 16 vCPUs (AMD EPYC, Intel Xeon)."]}